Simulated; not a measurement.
{"formula": "Na2Eu(CO3)F3", "space_group": "Pbca", "property": "Mössbauer parameters", "of": {"nucleus": "151Eu"}, "method": {"name": "r²SCAN", "program": "dft", "known_error": "In our tests its isomer shifts missed 26 measured ones by 1.3 mm/s on average, of a range of 14."}, "notes": ["The parameters are for atoms at rest. Velocities are for the γ ray of 21.54 keV. The coupling is eQVzz, for the ground level's tabulated quadrupole moment Q of +903 mb (Stone, IAEA, INDC(NDS)-0833, 2021).", "The isomer shift is against EuF₃, from the density at the nucleus by a straight line that is fitted to the measured shifts of 26 sites. It spreads the shifts of Eu(II) about half as widely again as they are measured. For Eu(III) it has held only in oxides and a fluoride. Beside Cl and Br, r²SCAN left that ion partly divalent, and its shift 4 mm/s too low. We haven't compared this nucleus's calculated couplings with measured ones.", "Spin–orbit coupling is left out, which can move the gradients at and beside Eu. In our tests it moved some heavy elements' by next to nothing, and Bi's in Bi₂Se₃ by over half.", "The gradients are those of the magnetic state, whose order, uneven filling of the orbitals or slight distortion can give a site a gradient or an asymmetry that the structure's symmetry forbids.", "The remaining notes are on the crystal's structure and ground state.", "r²SCAN puts Eu's filled 4f levels too high, which narrows the gap of a compound of divalent Eu or closes it, and its volume can be 5% too small. It also binds trivalent Eu too weakly, by about 0.6 eV for each Eu atom beyond its usual error, in our test against measurement.", "Beside the open 4f shell of trivalent Ce, Eu or Yb, the gap in r²SCAN usually opens at the 4f levels, and was 4 to 8 times too narrow in our tests on five oxides.", "r²SCAN can choose the wrong magnetic order, or give one to a crystal that really has none."], "caution": "The crystal's structure or ground state is in some doubt; see the notes after the results.", "structure": {"cell": {"a": 6.59, "b": 10.745, "c": 14.116}, "sites": [["Na", "8c", 0.0562, 0.0091, 0.1047], ["Na", "8c", 0.2475, 0.7187, 0.7556], ["Eu", "8c", -0.0036, 0.1851, 0.4837], ["C", "8c", -0.0013, 0.0175, 0.3218], ["O", "8c", 0.0104, 0.5612, 0.7557], ["O", "8c", 0.0431, 0.1332, 0.3115], ["O", "8c", 0.0646, 0.0145, 0.5939], ["F", "8c", 0.1553, 0.6214, 0.4812], ["F", "8c", 0.1891, 0.2164, 0.1036], ["F", "8c", 0.2028, 0.1609, 0.9172]], "relaxed_in": "r²SCAN", "starting_structure": "a measured one from the Crystallography Open Database"}, "values": {"sites": {"Eu": {"isomer_shift_mm_per_s": 0.7, "quadrupole_coupling_mm_per_s": null}}}, "ground_state": {"method": "r²SCAN", "program": "dft", "energy_above_hull_meV_per_atom": 0, "magnetic_order": "ferromagnetic", "kind_of_order_is_decided_in_this_method": false}, "notes_on_the_results": {"notes": ["At Eu the calculation gives a quadrupole coupling eQVzz of +10.51 mm/s, from Vzz = +8.36 at 49° to its shortest bond (to F) and η = 0.78, with Vzz in 10²¹ V/m².", "No quadrupole coupling is given as a value, since the f shell isn't half full, and this calculation can't be relied on for which of its orbitals are filled.", "No hyperfine field is given, since in our tests at Eu and Gd its contact part was 3 to 8 times the whole measured field.", "The remaining notes are on the crystal's structure and ground state.", "Its Eu has a moment of about 6 μB, which marks it as trivalent, or nearly so. The real trivalent ion has no moment in its ground state, since its orbital moment, which is left out here, cancels its spin. r²SCAN also puts its one empty majority-spin 4f level at or just above the Fermi level, which closes any real gap or makes it far too narrow.", "The magnetic order is undecided, since the lowest states are too close to rank with confidence."]}, "run_times": {"this_property": ["r²SCAN single point with electric field gradients (80 atoms, 54 k-points, spin-polarised): 5.7 min on 16 vCPUs (AMD EPYC)."]}}